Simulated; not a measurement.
{"formula": "BeCdSi2P4", "space_group": "I-4", "property": "relaxed structure and formation energy", "method": {"name": "r²SCAN", "program": "dft", "known_error": "On compounds other than oxides and halides in our tests, it missed measured formation enthalpies by 0.06 eV per atom and volumes by 1.6% on average. Its competing phases and elements may have used any of our builds. Put on one zero, their energies agreed within 0.13 meV per atom in nine of ten, but about one magnetic run in fifty ended in another state."}, "notes": ["A learned potential took the relaxation's first steps, and DFT finished it. No distortion of lower symmetry was looked for, except any that an order of spins or orbitals brings, so the crystal may be unstable against one.", "The hull is built from a list of measured and predicted phases of these elements, in the same method. Most of those were relaxed by a learned potential and then loosely by DFT, which in a few left the potential's cell as it was.", "A label such as Si1 counts that element's sites, in the structure's order.", "The formation energy is relative to hcp Be, hcp Cd, diamond Si and black P (measured enthalpies usually start from red P or else from white P, which lies higher).", "Our list of phases has no other structure of this formula, so none was compared.", "The gap in r²SCAN is typically 20 to 30% too narrow, by our tests."], "structure": {"cell": {"a": 5.376, "c": 10.466}, "sites": [["Be", "2a", 0, 0, 0], ["Cd", "2c", 0, 0.5, 0.25], ["Si", "2b", 0, 0, 0.5], ["Si", "2d", 0, 0.5, 0.75], ["P", "8g", 0.2257, 0.2668, 0.8856]], "relaxed_in": "r²SCAN", "before_relaxation": {"source": "a calculated one from the Open Quantum Materials Database", "space_group": "I-4", "cell": {"a": 5.39, "c": 10.494}, "sites": [["Be", "2a", 0, 0, 0], ["Cd", "2c", 0, 0.5, 0.25], ["Si", "2b", 0, 0, 0.5], ["Si", "2d", 0, 0.5, 0.75], ["P", "8g", 0.2243, 0.2659, 0.8862]]}}, "values": {"formation_energy_eV_per_atom": -0.324, "energy_above_hull_meV_per_atom": 48, "cohesive_energy_eV_per_atom": 3.79, "band_gap_eV": 1.63, "gap_is_direct": false, "least_direct_gap_eV": 1.69, "density_g_per_cm3": 3.31, "volume_Å3_per_atom": 18.9, "magnetic_order": "none", "dimensions_of_bonding": 3, "is_polar": false, "nearest_neighbours_Å": {"Be–P": 2.23, "Si–P": 2.25, "Cd–P": 2.5}, "neighbours": {"Be": "4 P at 2.23 Å [BeP₄ tetrahedron, angles 107 to 115°]", "Cd": "4 P at 2.50 Å [CdP₄ tetrahedron]", "Si1": "4 P at 2.28 Å [SiP₄ tetrahedron, angles 106 to 117°]", "Si2": "4 P at 2.25 Å [SiP₄ tetrahedron, angles 102 to 113°]", "P": "1 Be at 2.23 Å, 2 Si at 2.25 and 2.28 Å and 1 Cd at 2.50 Å"}, "shortest_distances_of_other_pairs_Å": {"Be–Cd": 3.75, "Be–Si": 3.75, "Cd–Si": 3.75, "Si–Si": 3.75}, "lowest_mixture_of_other_formulas": [{"formula": "BeSiP2", "space_group": "I-42d", "share_of_atoms": 0.5, "formation_energy_eV_per_atom": -0.453, "structure_is_from": "the Materials Project"}, {"formula": "CdSiP2", "space_group": "I-42d", "share_of_atoms": 0.5, "formation_energy_eV_per_atom": -0.29, "structure_is_from": "the Materials Project"}], "energy_above_that_mixture_meV_per_atom": 48}, "notes_on_the_results": {"notes": ["Through its 4 P, Be shares corners with 4 Cd and 8 Si. Through its 4 P, Cd shares corners with 4 Be and 8 Si. Through its 4 P, each Si shares corners with 4 Be, 4 Cd and 4 Si (Si–P–Si 112°).", "No moments survive from a start with parallel spins.", "The band gap is indirect, from Γ to a point near k = (0.14, 0, 1). The least direct gap lies at Γ. Here k is in the reciprocal axes of the conventional cell."]}, "run_times": {"relaxation_and_ground_state": ["The learned potential PET-MAD, first guess at the structure, which DFT may not use (8 atoms): 9 s on 4 vCPUs (AMD EPYC).", "r²SCAN single point, 2 runs (8 atoms): 9 s (245 k-points) and 10 s (75 k-points, spin-polarised) on 4 vCPUs (AMD EPYC).", "r²SCAN relaxation (8 atoms, 75 k-points, 5 steps): 9 s on 4 vCPUs (AMD EPYC).", "r²SCAN single point with band energies, 2 runs (8 atoms, 75 k-points): 5 s (bands at 23 k-points) and 12 s (bands at 81 k-points) on 4 vCPUs (AMD EPYC).", "Together these used 3.6 vCPU-minutes."]}}